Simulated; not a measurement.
{"formula": "Mg6Zn5", "space_group": "C2/m", "property": "plasma frequency and Fermi velocity", "method": {"name": "r²SCAN", "program": "The DFT code and BoltzTraP2 26.3.1", "known_error": "In our tests on 28 metals, its plasma frequencies missed the measured ones by 13% in the median and were mostly too high, most of all in the magnets Fe and FeSn, at 1.7 and 2.6 times the measured."}, "notes": ["BoltzTraP2 interpolated the bands from 6344 irreducible k-points. The sums over the Fermi surface are at 300 K, without spin–orbit coupling. The plasma frequency is Drude's, unscreened. All electrons are taken to have one mean free path λ, which isn't calculated. Correlations that make electrons heavier are left out."], "structure": {"cell": {"a": 14.077, "b": 6.53, "c": 4.591, "beta": 105.56}, "sites": [["Mg", "4g", 0, 0.2606, 0], ["Mg", "8j", 0.1581, 0.2585, 0.6291], ["Zn", "2c", 0, 0, 0.5], ["Zn", "4i", 0.1709, 0, 0.1313], ["Zn", "4i", 0.324, 0, 0.8607]], "relaxed_in": "r²SCAN", "starting_structure": "a calculated one from the Alexandria database"}, "values": {"plasma_frequency_eV": 6.25, "rms_fermi_velocity_1e5_m_per_s": 9.58, "resistivity_times_mean_free_path_1e-16_ohm_m2": 12.7, "lowest_plasma_frequency_eV": 5.97, "highest_plasma_frequency_eV": 6.41, "resistivity_times_mean_free_path_along_best_axis_1e-16_ohm_m2": 12.3, "resistivity_times_mean_free_path_along_worst_axis_1e-16_ohm_m2": 13.5}, "ground_state": {"method": "r²SCAN", "program": "dft", "energy_above_hull_meV_per_atom": 65, "magnetic_order": "none"}, "notes_on_the_results": {"notes": ["The plasma frequency is 6.41 eV along b, 6.36 at 20° from the normal to the ab plane and 5.97 at 20° from a, with a root mean square of 6.25. On their own k-mesh, these sums have 0.30 states per eV and atom at the Fermi level.", "The resistivity times λ is 12.3 × 10⁻¹⁶ Ω m² along b, 12.4 at 4° from the normal to the ab plane and 13.5 at 4° from a, with a harmonic mean of 12.7."]}, "run_times": {"this_property": ["r²SCAN single point with band energies, 11 runs (11 atoms, 224 k-points): from 11 s (bands at 104 k-points) to 89 s (bands at 2,111 k-points) on 16 vCPUs, summing to 5.8 min.", "BoltzTraP2, band interpolation and Boltzmann transport, 4 runs (11 atoms): from 11 s (7 bands, 104 irreducible k-points) to 33 s (7 bands, 2,111 irreducible k-points) on 4 vCPUs (AMD EPYC), summing to 71 s.", "BoltzTraP2, band interpolation and Boltzmann transport (11 atoms, 7 bands, 6,344 irreducible k-points): 1.9 min on 32 vCPUs (AMD EPYC).", "Together these used 2.6 vCPU-hours."]}}